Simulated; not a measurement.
{"formula": "NaSmP2S6", "space_group": "P2_1/c", "property": "an insulator's band gap by Slater's half-occupation idea, a semilocal stand-in for GW", "method": {"name": "the DFT-1/2 method, starting from the crystal as relaxed in r²SCAN", "program": "VASP 6.6.1; Quantum ESPRESSO 7.5 for the free atoms' tabulated potentials", "run_in": "PBEsol-1/2", "in_general": "Ferreira, Marques and Teles's method (2008) adds to PBEsol the change in an atom's potential on losing half an electron, cut off to give the widest gap. It is self-consistent, without spin–orbit coupling. Against Tran and Blaha's measured gaps (2017), ours average 0.3 eV too wide for 32 semiconductors (at worst 1.0), and too narrow for five wide-gap oxides (0.5), seven wide-gap halides (1.0), and copper(I) oxide and halides (0.9). Quantum ESPRESSO's atomic code gives that change in the potential, and VASP the levels. Our own scripts trim the change, add it to the PAW data, choose the shells and radii, and find the band edges.", "caveats": ["Its base functional and its rule for d shells were kept here partly because the alternatives overshot measured gaps further, and this crystal may have been among those compared.", "Our PAW files hold the 4f electrons of Sm in the core, as those of a trivalent ion, so its 4f moments and levels are left out unless a method treats that shell by name."]}, "caution": "Some of these results are doubtful; see the notes after them.", "structure": {"cell": {"a": 11.722, "b": 7.356, "c": 11.123, "beta": 111.6}, "sites": [["Na", "4e", 0.1425, 0.1114, 0.3764], ["Sm", "4e", 0.3473, 0.611, 0.5898], ["P", "4e", 0.1926, 0.6147, 0.2456], ["P", "4e", 0.3243, 0.1031, 0.7484], ["S", "4e", 0.0869, 0.5056, 0.3316], ["S", "4e", 0.1215, 0.6991, 0.0607], ["S", "4e", 0.2189, 0.2037, 0.131], ["S", "4e", 0.3049, 0.6863, 0.8523], ["S", "4e", 0.4065, 0.1866, 0.9348], ["S", "4e", 0.4492, 0.5207, 0.1868]], "relaxed_in": "r²SCAN", "starting_structure": "a measured one from the Crystallography Open Database"}, "values": {"band_gap_in_PBEsol-1/2_in_eV": 3.56, "excess_of_the_least_direct_gap_over_the_band_gap_in_PBEsol-1/2_in_eV": 0.03}, "notes_on_the_results": {"notes": ["Band gap in PBEsol-1/2, by VASP, on the structure that r²SCAN gave: 3.56 eV, indirect, from a point near k = (0.35, 0.24, −0.36) to Γ. The least direct gap is 3.59 eV, at the zone-boundary point k = (0.5, 0, 0). Here k is in the reciprocal axes of the conventional cell.", "In plain PBEsol, the valence top's projection on the atoms' orbitals is 89% S p. Half an electron was taken from S 3p.", "The radius was scanned on a coarser k-mesh, where plain PBEsol gives a gap of 2.72 eV. With S 3p's potential cut off at 1.57, 1.83 and 2.14 Å, the gap is 3.51, 3.55 and 3.34 eV, so 1.73 Å was taken, at the peak of a curve through those.", "With the correction, P 3p holds 11% of the top on that mesh, short of the quarter from which a shell is corrected. Correcting it too, with a quarter of an electron from each bonded shell, would give 3.21 eV there, in place of 3.56. That threshold is only a convention, and a like crystal may fall on its other side.", "With the correction, the projection is 81% S p and 11% P p at the valence top, and 33% S p, 26% P s and 20% Sm d at the conduction bottom.", "Band gap in r²SCAN itself, by our DFT code in the ground state: 3.15 eV, indirect, from a point near k = (0.3, 0.3, −0.36) to a point near k = (0.04, 0, −0.4)."]}, "run_times": {"this_calculation": ["VASP, PBEsol-1/2 ground state and band-edge search, with the coarser runs that choose the correction (40 atoms, 12 k-points): 41 min on 16 vCPUs (Intel Xeon)."]}}